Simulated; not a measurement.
{"material": "A monolayer of SiGeS₂ (Si and S above, Ge and S below), of SnS's type", "series": ["Monolayers of SnS's type, with X and S above, Ge and S below: the element X changes", "Monolayers of SnS's type, with Si and S above, X and S below: the element X changes", "Monolayers of SnS's type, with Si and X above, Ge and X below: the element X changes", "Monolayers of SnS's type, with Si and X above, Ge and S below: the element X changes", "Monolayers of SnS's type, with Si and S above, Ge and X below: the element X changes"], "method": "Plane-wave PAW DFT in VASP, with static nuclei and a dipole correction, for a free-standing layer. It's relaxed in r²SCAN+rVV10 at 600 eV and 10×10 k-points, and everything is relaxed again in each of r²SCAN, PBEsol and LDA. The polar form's lattice is relaxed. HSE06 gives single points on the r²SCAN+rVV10 structures, at 350 eV and 8×8 k-points. Levels are generalised Kohn–Sham ones, on the mesh and the lines of symmetry, or for HSE06 on its mesh and at the main method's edges and valleys. Spin–orbit coupling is left out unless it's named, and starts with spin were tried in r²SCAN+rVV10. The layer's type of structure is assumed, and it may never have been made in that form. The polar form is tested by shaking it and relaxing it again without symmetry, in one cell. A reversal is the same in every cell, on the polar form's lattice. Its path is a climbing-image elastic band without symmetry, by way of the lowest of several forms that lie midway between the polarities. Any other of those that lies under that band's top gets a band too, and the lowest top, to within 1%, is the barrier. It's tested for a lower way beside it, by its curvatures or, if it's a midway form, by a shake. HSE06's barrier is only the highest of its energies at the summits and wells of r²SCAN+rVV10's path, and not its own saddle's. Real layers switch by nuclei and moving walls, so the barrier gives no coercive field or Curie temperature. The FFT grids are set by hand, so that compared runs share them, and VASP warns wherever one is under its accurate size.", "definitions": "The layer has two puckered planes, in a rectangular cell of 4 atoms. Its polar shift is the metals' along x (armchair), against the chalcogens that they face across the layer. The polarisation is the dipole per area, from Berry phases on the straight way from no shift, and the effective charge is a metal's share of that dipole over the shift. The potential's step is the electrostatic potential in the vacuum above less that below, and so is positive where the dipole points up. An electron's vacuum level is that much higher below than above. The barrier is the top of the path over the polar form, with that form's lattice held. A free lattice could instead turn its polar axis by way of the form with the shift along the diagonal, which lies far lower.", "known_errors": ["Against measurements, r²SCAN+rVV10's mean absolute error, as a share of their mean, is 0.4% for lattice constants (16 values; 8% in changes between like cases, with 15 of 16 the right way; mark met); 21% for polar displacements in the types of NbOI₂ and CuInP₂S₆ (8 values, mostly too low; 33% in changes between like cases, with 5 of 5 the right way; mark missed); 5% for the metals' pairing in NbOI₂'s type (3 values, mostly too high; 16% in changes between like cases, with 3 of 3 the right way; mark met); and it's right on whether one cell is polar, antipolar or centred for 17 of 17 compounds (mark met). The marks are our own, and were set beforehand. Nearly all those measurements are of bulk crystals, and some at room temperature. They don't include the lattices of SnS, SnSe, GeS or GeSe, on which the methods differ far more.", "Polarisations and barriers weren't checked against measurements. In an early sample of these monolayers, r²SCAN+rVV10's barriers differ from the RPA's by 4.6% (4 cases, mostly above, and 8% at worst). A barrier depends steeply on the lattice. Repeats with other shakes and four times the search found no lower form, and moved the relaxed barriers by up to 0.2 meV a cell in SnS, GeSe and In₂Se₃, and 2.5 meV (0.9%) in CuInP₂S₆.", "In an early sample, Quantum ESPRESSO differs from VASP by 0.1% (2 cases, mostly below, and 0.8% at worst) in the polarisation, and 3.0% (2 cases, and 47% at worst) in the barrier. Each such percentage is the sum of the differences' sizes over the sum of the values'. A later case can differ by more than the sample's worst.", "Band edges and gaps weren't checked against measurements. These methods' gaps, HSE06's included, are usually under a free layer's quasiparticle gap."], "doubts": ["Some of these results are doubtful; see the notes after them."], "verdict": {"r²SCAN+rVV10": "The polar form is a local minimum.", "r²SCAN": "The polar form is a local minimum.", "PBEsol": "The polar form is a local minimum.", "LDA": "The polar form is a local minimum.", "methods_agree_on_whether_it_has_a_stable_polar_form": "yes", "lower_forms": "Another form, listed below or met on the path of reversal, lies under it by at least 185 meV a cell in r²SCAN+rVV10, 144 meV a cell in r²SCAN, 411 meV a cell in PBEsol and 397 meV a cell in LDA."}, "form_relaxed_from_a_polar_start": {"r²SCAN+rVV10": {"lattice_A": [4.694, 3.415], "thickness_A": 2.56, "polar_shift_A": 0.781}, "r²SCAN": {"lattice_A": [4.773, 3.419], "thickness_A": 2.56, "polar_shift_A": 0.823}, "PBEsol": {"lattice_A": [4.444, 3.441], "thickness_A": 2.5, "polar_shift_A": 0.616}, "LDA": {"lattice_A": [4.315, 3.441], "thickness_A": 2.48, "polar_shift_A": 0.56}, "r²SCAN+rVV10_bonds_A": ["Ge: 2 S at 2.38, 1 S at 2.43, 2 S at 3.53", "Si: 2 S at 2.30, 1 S at 2.31"], "polarisation_pC_per_m": {"r²SCAN+rVV10": 604.0, "r²SCAN": 607.0, "PBEsol": 565.0, "LDA": 554.0, "HSE06": 603.0}, "effective_charge_e": {"r²SCAN+rVV10": 3.9, "r²SCAN": 3.8, "PBEsol": 4.4, "LDA": 4.6, "HSE06": 3.9}, "potential's_step_V": {"r²SCAN+rVV10": -0.682, "r²SCAN": -0.686, "PBEsol": -0.635, "LDA": -0.594, "HSE06": -0.713}, "gap_eV": {"r²SCAN+rVV10": 1.716, "r²SCAN": 1.772, "PBEsol": 1.171, "PBEsol with spin–orbit coupling": 1.152, "LDA": 0.97, "HSE06": 2.172}, "valence_and_conduction_edges_against_the_vacuum_above_eV": {"r²SCAN+rVV10": [-5.724, -4.009], "r²SCAN": [-5.738, -3.967], "PBEsol": [-5.365, -4.194], "PBEsol with spin–orbit coupling": [-5.363, -4.211], "LDA": [-5.303, -4.333], "HSE06": [-5.992, -3.82]}, "their_places": {"r²SCAN+rVV10": ["Γ", "0.80 of the way from Γ to Y"], "PBEsol with spin–orbit coupling": ["0.78 of the way from Γ to X", "0.78 of the way from Γ to Y"], "HSE06": ["Γ", "0.83 of the way from Γ to Y"]}}, "other_forms'_energies_on_that_lattice_meV_per_cell": {"with no polar shift": {"r²SCAN+rVV10": 1240.4, "r²SCAN": 1359.56, "PBEsol": 634.35, "LDA": 507.06, "HSE06": 1229.66}, "with the shift turned along y": {"r²SCAN+rVV10": 1189.34, "r²SCAN": 1284.99, "PBEsol": 629.13, "LDA": 506.17}, "with the cell's two metals shifted opposite ways": {"r²SCAN+rVV10": 321.44, "r²SCAN": 316.45, "PBEsol": 278.07, "LDA": 278.99}, "relaxed from a start with the two planes slid opposite ways, and the metals close together between the chalcogens": {"r²SCAN+rVV10": -184.84, "r²SCAN": -144.49, "PBEsol": -410.51, "LDA": -397.22}}, "other_forms'_energies_on_their_own_lattices_meV_per_cell": {"with no polar shift": {"r²SCAN+rVV10": 406.42, "r²SCAN": 450.46, "PBEsol": 106.79, "LDA": 93.46}, "with the shift along the diagonal": {"r²SCAN+rVV10": 287.01, "r²SCAN": 318.69, "PBEsol": 66.13, "LDA": 54.98}}, "reversal_with_the_lattice_held": {"barrier_meV_per_cell": {"r²SCAN+rVV10": 914.32, "r²SCAN": 977.41, "PBEsol": 547.35, "LDA": 458.61, "HSE06": 924.4}, "methods_agree_that_the_top_is_above_the_polar_form": "yes", "route": {"r²SCAN+rVV10": "Relaxed along its whole length. At its top the upper and lower metals' shifts are −0.07 and −0.47 Å along x, and their mean is 0.33 Å along y.", "r²SCAN": "Relaxed along its whole length. At its top the upper and lower metals' shifts are −0.10 and −0.49 Å along x, and their mean is 0.36 Å along y.", "PBEsol": "Relaxed along its whole length. At its top the upper and lower metals' shifts are −0.02 and −0.33 Å along x, and their mean is 0.19 Å along y.", "LDA": "Relaxed along its whole length. At its top the upper and lower metals' shifts are 0.02 and −0.30 Å along x, and their mean is 0.15 Å along y."}, "r²SCAN+rVV10_path": {"distance_over_all_atoms_A": [0.0, 0.28, 0.5, 0.73, 1.02, 1.26, 1.53, 1.77, 2.27, 2.65], "energy_meV_per_cell": [0.0, 186.6, 558.1, 733.3, 440.7, 521.7, 776.7, 914.3, 336.4, 0.0], "polar_shift_A": [0.78, 0.62, 0.46, 0.3, 0.12, -0.01, -0.13, -0.27, -0.58, -0.78], "bonds_at_the_top_A": ["Ge: 1 S at 2.33, 1 S at 2.44, 1 S at 2.47, 1 S at 3.39, 1 S at 3.41", "Si: 1 S at 2.22, 1 S at 2.52, 1 S at 2.61, 1 S at 3.31, 1 S at 3.38"], "largest_force_left_at_the_top_eV_per_A": 0.019}}, "other_forms_in_larger_cells": {"search": "The learned potential PET-MAD relaxed 96 shaken starts in cells of 1×1, 2×1, 1×2, 3×1 and 2×2, on the polar form's lattice. r²SCAN+rVV10 then roughly relaxed its lowest other forms, which can lead back to one that is listed above.", "r²SCAN+rVV10": [{"cell": "2×2", "energy_over_the_polar_form_meV_per_cell": -56.0, "space_group_within_0.1_A": "P1", "size_of_its_step_V": 0.56, "thickness_A": 3.33}, {"cell": "2×2", "energy_over_the_polar_form_meV_per_cell": -33.0, "space_group_within_0.1_A": "P1", "size_of_its_step_V": 0.26, "thickness_A": 3.17}]}, "r²SCAN+rVV10_structure_relaxed_from_a_polar_start": {"cell_A": [[4.6939, 0.0, 0.0], [0.0, 3.4152, 0.0], [0.0, 0.0, 17.0]], "fractional_positions": {"Si": "0.1278 0.0000 0.5753", "Ge": "0.6294 0.5000 0.4247", "S": "0.4500 0.5000 0.5585; 0.9746 0.0000 0.4459"}}, "notes_on_the_results": {"doubts": ["In r²SCAN+rVV10, r²SCAN, PBEsol and LDA the Berry phase can't be followed from no shift, as when the gap closes on the way. A polarisation is then given only if its last points are smooth, on the smallest branch that points the way in which it grows.", "In r²SCAN+rVV10, r²SCAN, PBEsol and LDA the gap closes with no polar shift or at the top, so those energies depend more on the k-mesh."]}, "run_times": ["r²SCAN+rVV10 relaxation in VASP, 11 runs (4 atoms): 243 to 1,111 s each on 16 vCPUs (AMD EPYC, Intel Xeon).", "r²SCAN+rVV10 single point and bands in VASP (4 atoms): 97 s on 32 vCPUs (AMD EPYC).", "r²SCAN+rVV10 relaxation in VASP (4 atoms): 762 s on 8 vCPUs (Intel Xeon).", "r²SCAN+rVV10 elastic band in VASP, 2 runs (4 atoms): 1,205 to 2,016 s each on 32 vCPUs (AMD EPYC, Intel Xeon).", "r²SCAN+rVV10 Berry phases in VASP (4 atoms): 658 s on 32 vCPUs (AMD EPYC).", "r²SCAN relaxation in VASP, 10 runs (4 atoms): 216 to 3,387 s each on 16 vCPUs (AMD EPYC, Intel Xeon).", "r²SCAN single point and bands in VASP (4 atoms): 309 s on 32 vCPUs (Intel Xeon).", "r²SCAN relaxation in VASP (4 atoms): 560 s on 8 vCPUs (AMD EPYC).", "r²SCAN elastic band in VASP, 2 runs (4 atoms): 1,037 to 2,002 s each on 32 vCPUs (Intel Xeon).", "r²SCAN Berry phases in VASP (4 atoms): 315 s on 32 vCPUs (AMD EPYC).", "PBEsol relaxation in VASP, 9 runs (4 atoms): 89 to 1,116 s each on 8 vCPUs (AMD EPYC, Intel Xeon).", "PBEsol single point and bands in VASP (4 atoms): 76 s on 16 vCPUs (AMD EPYC).", "PBEsol single point and bands with spin–orbit coupling in VASP (4 atoms): 273 s on 32 vCPUs (AMD EPYC).", "PBEsol relaxation in VASP, 2 runs (4 atoms): 250 to 268 s each on 16 vCPUs (AMD EPYC).", "PBEsol elastic band in VASP, 2 runs (4 atoms): 423 to 1,872 s each on 32 vCPUs (AMD EPYC, Intel Xeon).", "PBEsol Berry phases in VASP (4 atoms): 298 s on 16 vCPUs (AMD EPYC).", "LDA relaxation in VASP, 9 runs (4 atoms): 109 to 730 s each on 8 vCPUs (AMD EPYC, Intel Xeon).", "LDA single point and bands in VASP (4 atoms): 79 s on 16 vCPUs (AMD EPYC).", "LDA relaxation in VASP, 2 runs (4 atoms): 219 to 260 s each on 16 vCPUs (AMD EPYC).", "LDA elastic band in VASP (4 atoms): 1,305 s on 32 vCPUs (Intel Xeon).", "LDA Berry phases in VASP (4 atoms): 148 s on 16 vCPUs (Intel Xeon).", "HSE06 single point in VASP, 5 runs (4 atoms): 449 to 861 s each on 32 vCPUs (AMD EPYC, Intel Xeon).", "r²SCAN+rVV10 single points with spin in VASP, 2 runs (4 atoms): 452 to 645 s each on 16 vCPUs (AMD EPYC).", "HSE06 Berry phases in VASP (4 atoms): 642 s on 16 vCPUs (AMD EPYC).", "a search for other forms with the learned potential PET-MAD (16 atoms): 85 s on 16 vCPUs (AMD EPYC).", "r²SCAN+rVV10 relaxation in VASP, 2 runs (16 atoms): 679 to 1,242 s each on 32 vCPUs (AMD EPYC, Intel Xeon).", "r²SCAN+rVV10 single points in VASP (16 atoms): 301 s on 32 vCPUs (AMD EPYC)."]}